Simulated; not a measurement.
{"formula": "Y3Mg3PdCuAg", "space_group": "P-6", "property": "relaxed structure and formation energy", "method": {"name": "r²SCAN", "program": "dft", "known_error": "On alloys and other crystals with few anions or none in our tests, it missed measured formation enthalpies by 0.05 eV per atom and volumes by 1.5% on average. Its competing phases and elements may have used any of our builds. Put on one zero, their energies agreed within 0.13 meV per atom in nine of ten, but about one magnetic run in fifty ended in another state."}, "notes": ["A learned potential took the relaxation's first steps, and DFT finished it. No distortion of lower symmetry was looked for, except any that an order of spins or orbitals brings, so the crystal may be unstable against one.", "The hull is built from a list of measured and predicted phases of these elements, in the same method. Most of those were relaxed by a learned potential and then loosely by DFT, which in a few left the potential's cell as it was.", "In our tests the cohesive energies of 22 transition metals missed by 0.4 eV per atom on average, and a compound carries its elements' errors in proportion.", "The states at the Fermi level are averaged over about 0.1 eV.", "Our list of phases has no other structure of this formula, so none was compared."], "values": {"formation_energy_eV_per_atom": -0.398, "energy_above_hull_meV_per_atom": 0, "cohesive_energy_eV_per_atom": 3.55, "band_gap_eV": 0.0, "states_at_fermi_level_per_eV_per_atom": 0.81, "unenhanced_sommerfeld_coefficient_mJ_per_K2_per_mol_of_atoms": 1.9, "density_g_per_cm3": 5.14, "volume_Å3_per_atom": 22.16, "magnetic_order": "none", "dimensions_of_bonding": 3, "is_polar": false, "nearest_neighbours_Å": {"Mg–Cu": 2.71, "Mg–Ag": 2.94, "Mg–Pd": 2.95, "Y–Pd": 2.98}, "neighbours": {"Y": "2 Pd at 2.98 Å, 1 Cu at 3.10 Å, 2 Ag at 3.11 Å and 6 Mg (4 at 3.33 and 2 at 3.41 Å)", "Mg": "2 Cu at 2.71 Å, 1 Ag at 2.94 Å, 1 Pd at 2.95 Å, 2 Mg at 3.13 Å and 6 Y (4 at 3.33 and 2 at 3.41 Å)", "Pd": "3 Mg at 2.95 Å and 6 Y at 2.98 Å", "Cu": "6 Mg at 2.71 Å and 3 Y at 3.10 Å", "Ag": "3 Mg at 2.94 Å and 6 Y at 3.11 Å"}, "shortest_distances_of_other_pairs_Å": {"Y–Y": 3.81}, "lowest_mixture_of_other_formulas": [{"formula": "Y3Mg3Pd2Cu", "space_group": "P-62m", "share_of_atoms": 0.5, "formation_energy_eV_per_atom": -0.532, "structure_is_from": "OQMD"}, {"formula": "YMgAg", "space_group": "P-62m", "share_of_atoms": 0.333, "formation_energy_eV_per_atom": -0.284, "structure_is_from": "the Materials Project"}, {"formula": "Y2MgCu2", "space_group": "P4/mbm", "share_of_atoms": 0.106, "formation_energy_eV_per_atom": -0.232, "structure_is_from": "the Materials Project"}, {"formula": "Y5Mg13Cu5", "space_group": "Cmcm", "share_of_atoms": 0.061, "formation_energy_eV_per_atom": -0.157, "structure_is_from": "the Materials Project"}], "energy_above_that_mixture_meV_per_atom": -3}, "structure": {"cell": {"a": 7.56, "c": 4.03}, "sites": [["Y", "3j", 0.3193, 0.07, 0], ["Mg", "3k", 0.0939, 0.6658, 0.5], ["Pd", "1b", 0, 0, 0.5], ["Cu", "1c", "1/3", "2/3", 0], ["Ag", "1f", "2/3", "1/3", 0.5]], "relaxed_in": "r²SCAN", "before_relaxation": {"source": "a calculated one from the Open Quantum Materials Database", "space_group": "P-6", "cell": {"a": 7.535, "c": 4.075}, "sites": [["Y", "3j", 0.3194, 0.0696, 0], ["Mg", "3k", 0.0931, 0.6676, 0.5], ["Pd", "1b", 0, 0, 0.5], ["Cu", "1c", "1/3", "2/3", 0], ["Ag", "1f", "2/3", "1/3", 0.5]]}}, "notes_on_the_results": {"notes": ["The formation energy is relative to hcp Y (ferromagnetic in r²SCAN, unlike the real metal; the moments lower that metal by about 40 meV per Y atom), hcp Mg, fcc Pd (ferromagnetic in r²SCAN, unlike the real metal; the moments lower that metal by about 10 meV per Pd atom), fcc Cu and fcc Ag.", "No lower state came from starting with parallel or opposed spins."]}, "run_times": {"relaxation_and_ground_state": ["The learned potential PET-MAD, first guess at the structure, which DFT may not use (9 atoms): 15 s on 4 vCPUs (AMD EPYC).", "r²SCAN single point, 9 runs (9 atoms): from 11 s (225 k-points, light settings) to 25 s (588 k-points) on 4 vCPUs (AMD EPYC), summing to 2.6 min.", "r²SCAN single point, 10 runs (spin-polarised, light settings): from 13 s (18 atoms, 5×5×5 k-mesh) to 51 s (18 atoms, 162 k-points) on 16 vCPUs (AMD EPYC), summing to 4.7 min.", "r²SCAN relaxation (9 atoms, 250 k-points, 7 steps): 15 s on 16 vCPUs (AMD EPYC).", "r²SCAN single point with band energies (9 atoms, 270 k-points, bands at 142 k-points): 15 s on 16 vCPUs (AMD EPYC).", "Together these used 95 vCPU-minutes."]}}